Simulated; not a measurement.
{"formula": "LaInO3", "space_group": "Pnma", "property": "relaxed structure and formation energy", "method": {"name": "r²SCAN", "program": "dft", "known_error": "On oxides and halides in our tests, it missed measured formation enthalpies by 0.07 eV per atom and volumes by 1% on average. Its competing phases and elements may have used one too. Put on one zero, their energies agreed within 0.13 meV per atom in nine of ten, but about one magnetic run in fifty ended in another state."}, "notes": ["A learned potential took the relaxation's first steps, and DFT finished it. No distortion of lower symmetry was looked for, except any that an order of spins or orbitals brings, so the crystal may be unstable against one.", "The hull is built from a list of measured and predicted phases of these elements, in the same method. Most of those were relaxed by a learned potential and then loosely by DFT, which in a few left the potential's cell as it was.", "A label such as O1 counts that element's sites, in the structure's order.", "The formation energy is relative to double hcp La, tetragonal In and O₂ molecules.", "The gap in r²SCAN is typically 20 to 30% too narrow, by our tests."], "values": {"formation_energy_eV_per_atom": -2.798, "energy_above_hull_meV_per_atom": 0, "cohesive_energy_eV_per_atom": 5.77, "band_gap_eV": 3.5, "gap_is_direct": true, "least_direct_gap_eV": 3.5, "density_g_per_cm3": 7.12, "volume_Å3_per_atom": 14.08, "magnetic_order": "none", "dimensions_of_bonding": 3, "is_polar": false, "nearest_neighbours_Å": {"In–O": 2.16, "La–O": 2.38}, "neighbours": {"La": "8 O at 2.38 to 2.96 Å [1 more O at 3.48 Å]", "In": "6 O (2 at 2.16, 2 at 2.17 and 2 at 2.18 Å) [InO₆ octahedron]", "O1": "2 In at 2.18 Å and 2 La at 2.38 and 2.50 Å", "O2": "2 In at 2.16 and 2.17 Å (145° apart) and 3 La (1 at 2.40, 1 at 2.72 and 1 at 2.96 Å)"}, "shortest_distances_of_other_pairs_Å": {"La–In": 3.37}, "lowest_mixture_of_other_formulas": [{"formula": "In2O3", "space_group": "Ia-3", "share_of_atoms": 0.5, "formation_energy_eV_per_atom": -1.851, "structure_is_from": "the Materials Project"}, {"formula": "La2O3", "space_group": "P-3m1", "share_of_atoms": 0.5, "formation_energy_eV_per_atom": -3.683, "structure_is_from": "the Materials Project"}], "energy_above_that_mixture_meV_per_atom": -31}, "measured": ["Measured at 295 K: a = 5.940 Å, b = 8.216 Å and c = 5.723 Å (Park et al., Acta Crystallographica C, 2003; COD 2013696). The relaxed volume is 0.8% larger. In the measured cell, the relaxed fractional coordinates put every atom within 0.10 Å of its measured place.", "The measured melting point is about 2150 K (Galazka et al., Physica Status Solidi A, 2021).", "The measured static permittivity is 24.6, along c, by capacitance measurements, on a single crystal (Galazka et al., Physica Status Solidi A, 2021). In this crystal's measurements the axes have been renamed where needed, so that they should be the calculated cell's. The papers may name them otherwise.", "Measured: volume 13.97 Å³/atom (295 K, diffraction)."], "structure": {"cell": {"a": 5.95, "b": 8.251, "c": 5.735}, "sites": [["La", "4c", 0.0533, 0.25, 0.4845], ["In", "4a", 0, 0, 0], ["O", "4c", 0.4552, 0.25, 0.6129], ["O", "8d", 0.1983, 0.5597, 0.696]], "relaxed_in": "r²SCAN", "before_relaxation": {"source": "a measured one from the Crystallography Open Database", "space_group": "Pnma", "cell": {"a": 5.94, "b": 8.216, "c": 5.723}, "sites": [["La", "4c", 0.0551, 0.25, 0.4831], ["In", "4a", 0, 0, 0], ["O", "4c", 0.471, 0.25, 0.615], ["O", "8d", 0.209, 0.5623, 0.692]]}}, "notes_on_the_results": {"notes": ["Through its 8 O, La shares faces with 2 In, edges with 4 La and 4 In, and corners with 6 La and 2 In. Through its 6 O, In shares faces with 2 La, edges with 4 La, and corners with 2 La and 6 In (In–O–In 143 to 145°).", "Only estimates put some other structures of this formula higher, so one may still be lower. They rest partly on a stored DFT result in the DFT code's r²SCAN, and partly on structures that a learned potential relaxed, and DFT didn't. The nearest are in space groups P6_3cm, Imma and R-3c, and are estimated to lie about 20, 35 and 40 meV per atom higher.", "The relaxed crystal is itself among the listed phases, one from the Materials Project, and the Materials Project or the COD lists a sample in its space group.", "No moments survive from a start with parallel spins.", "The band gap is direct, at Γ."]}, "run_times": {"relaxation_and_ground_state": ["r²SCAN single point (20 atoms, 36 k-points, spin-polarised): 3 s on one H100 GPU.", "r²SCAN single point (20 atoms, 150 k-points): 24 s on 4 vCPUs (Intel Xeon 6975P-C).", "r²SCAN relaxation (20 atoms, 36 k-points, 6 steps): 4 s on one H100 GPU.", "r²SCAN single point with band energies, 2 runs (20 atoms, 36 k-points): 9 s (bands at 4 k-points) and 50 s (bands at 72 k-points) on 4 vCPUs (Intel Xeon).", "Together these used 5.5 vCPU-minutes and 6 s of an H100."]}}